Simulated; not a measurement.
{"formula": "C16H14CuO6", "space_group": "P2_1/c", "property": "relaxed structure and formation energy", "method": {"name": "r²SCAN+rVV10", "program": "dft", "known_error": "On molecular and organic crystals with hydrogen in our tests, none with a Hubbard U, it put 14 formation energies 0.1 eV per atom below their measured enthalpies, and made volumes 5% too small, on average. Its competing phases and elements may have used any of our builds. Put on one zero, their energies agreed within 0.13 meV per atom in nine of ten, but about one magnetic run in fifty ended in another state."}, "notes": ["The hull is built from a list of measured and predicted phases of these elements, in the same method. Most of those were relaxed by a learned potential and then loosely by DFT, which in a few left the potential's cell as it was.", "In our tests the cohesive energies of 22 transition metals missed by 0.4 eV per atom on average, and a compound carries its elements' errors in proportion.", "The formation energy leaves out zero-point energy, which matters with so much hydrogen.", "An organic compound can lie far above the hull and still keep, since its bonds change only over high barriers.", "The groups are judged by their atoms' distances, and leave out bonds to metals.", "A label such as H1 counts that element's sites, in the structure's order.", "The formation energy is relative to fcc Cu, H₂ molecules, graphite and O₂ molecules.", "Our list of phases has no other structure of this formula, so none was compared.", "r²SCAN binds monovalent Cu in oxides too weakly against divalent Cu and the metal, by about 0.1 eV for each Cu atom in our test against measurement. So it makes Cu₂O unstable against CuO and Cu, though the real one is stable.", "Without a U, the gap in r²SCAN+rVV10 of a compound with moments on an open d shell can be several times too narrow.", "r²SCAN+rVV10 can choose the wrong magnetic order, or give one to a crystal that really has none."], "caution": "Some of these results are doubtful; see the notes after them.", "values": {"formation_energy_eV_per_atom": -0.331, "energy_above_hull_meV_per_atom": 205, "cohesive_energy_eV_per_atom": 5.12, "band_gap_eV": 1.44, "gap_is_direct": false, "least_direct_gap_eV": 1.45, "density_g_per_cm3": 1.81, "volume_Å3_per_atom": 9.09, "magnetic_order": "ferromagnetic", "kind_of_order_is_decided_in_this_method": false, "net_moment_μB_per_formula_unit": 1.0, "covalent_groups_of_non_metals_per_formula_unit": {"C8H7O3": 2}, "dimensions_of_bonding": 2, "is_polar": false, "nearest_neighbours_Å": {"H–O": 0.99, "H–C": 1.08, "C–O": 1.23, "C–C": 1.39, "Cu–O": 1.92}, "neighbours": {"Cu": "6 O (2 at 1.92, 2 at 2.00 and 2 at 2.38 Å) [CuO₆ octahedron, uneven bonds, angles 84 to 96°]", "H1": "1 O at 0.99 Å, facing 1 O at 1.72 Å (O–H···O 178°)", "H2, H3, H4, H5, H6 and H7": "1 C at 1.08 to 1.09 Å", "C1": "2 O at 1.23 and 1.30 Å (123° apart) and 1 C at 1.52 Å", "C2": "1 H at 1.09 Å, 1 O at 1.45 Å and 2 C at 1.51 and 1.52 Å", "C3": "3 C (1 at 1.39, 1 at 1.40 and 1 at 1.51 Å)", "C4, C5, C6, C7 and C8": "1 H at 1.08 to 1.09 Å and 2 C at 1.39 to 1.40 Å (C–C–C 120°)", "O1": "1 C at 1.30 Å and 1 Cu at 1.92 Å (C–O–Cu 116°)", "O2": "1 H at 0.99 Å, 1 C at 1.45 Å and 1 Cu at 2.00 Å (C–O–Cu 112°)", "O3": "1 C at 1.23 Å and 1 Cu at 2.38 Å (C–O–Cu 124°)"}, "lowest_mixture_of_other_formulas": [{"formula": "H2O", "space_group": "R-3", "share_of_atoms": 0.486, "formation_energy_eV_per_atom": -1.067, "structure_is_from": "the Materials Project"}, {"formula": "C", "share_of_atoms": 0.419}, {"formula": "CH4", "space_group": "I-43m", "share_of_atoms": 0.068, "formation_energy_eV_per_atom": -0.258, "structure_is_from": "the Materials Project"}, {"formula": "Cu", "share_of_atoms": 0.027}], "energy_above_that_mixture_meV_per_atom": 205}, "structure": {"cell": {"a": 15.272, "b": 4.831, "c": 9.306, "beta": 101.71}, "sites": [["Cu", "2a", 0, 0, 0], ["H", "4e", 0.0761, 0.0754, 0.6262], ["H", "4e", 0.1283, 0.2615, 0.3386], ["H", "4e", 0.2194, 0.7479, 0.5976], ["H", "4e", 0.2751, 0.1242, 0.9322], ["H", "4e", 0.3804, 0.6721, 0.1196], ["H", "4e", 0.4375, 0.2046, 0.9554], ["H", "4e", 0.4906, 0.5593, 0.799], ["C", "4e", 0.0916, 0.6515, 0.7732], ["C", "4e", 0.1385, 0.119, 0.2527], ["C", "4e", 0.237, 0.0692, 0.2642], ["C", "4e", 0.267, 0.63, 0.6767], ["C", "4e", 0.2987, 0.2212, 0.3645], ["C", "4e", 0.358, 0.6739, 0.689], ["C", "4e", 0.3899, 0.1753, 0.3773], ["C", "4e", 0.4196, 0.5224, 0.7895], ["O", "4e", 0.0375, 0.7472, 0.1598], ["O", "4e", 0.0983, 0.2369, 0.1109], ["O", "4e", 0.1085, 0.7313, 0.393]], "relaxed_in": "r²SCAN+rVV10", "before_relaxation": {"source": "a measured one from the Crystallography Open Database", "space_group": "P2_1/c", "cell": {"a": 15.495, "b": 4.905, "c": 9.454, "beta": 102.56}, "sites": [["Cu", "2a", 0, 0, 0], ["H", "4e", 0.0845, 0.11, 0.6319], ["H", "4e", 0.1297, 0.242, 0.3325], ["H", "4e", 0.2237, 0.7301, 0.6111], ["H", "4e", 0.2752, 0.154, 0.9248], ["H", "4e", 0.3743, 0.7058, 0.1322], ["H", "4e", 0.4266, 0.2245, 0.947], ["H", "4e", 0.4763, 0.5442, 0.8005], ["C", "4e", 0.0909, 0.6554, 0.771], ["C", "4e", 0.1376, 0.1135, 0.2542], ["C", "4e", 0.2348, 0.0664, 0.2649], ["C", "4e", 0.2649, 0.6256, 0.6789], ["C", "4e", 0.2954, 0.2154, 0.3652], ["C", "4e", 0.354, 0.6643, 0.6921], ["C", "4e", 0.3852, 0.1735, 0.3783], ["C", "4e", 0.4147, 0.5158, 0.7918], ["O", "4e", 0.038, 0.7467, 0.1566], ["O", "4e", 0.0963, 0.2301, 0.1129], ["O", "4e", 0.1065, 0.7296, 0.389]]}}, "measured": ["Measured at 173 K: a = 15.495 Å, b = 4.905 Å, c = 9.454 Å and β = 102.56° (Beghidja et al., Journal of Materials Chemistry, 2006; COD 7203357). The relaxed volume is 4.1% smaller. In the measured cell, the relaxed fractional coordinates put every atom but H within 0.09 Å of its measured place, and every H within 0.24 Å. A measured place of H is often rough, above all where it was found with X-rays, which hardly see H and put it too near the atom that it is bonded to."], "notes_on_the_results": {"notes": ["DFT reaches this structure both by itself and after a learned potential has taken the relaxation's first steps. No distortion of lower symmetry was looked for, except any that an order of spins or orbitals brings, so the crystal may be unstable against one.", "The lowest orders that were compared lie within 1 meV per magnetic atom of each other, so in this method the crystal would order only below about 10 K, if at all, unless other pairs of spins couple more strongly.", "The strongest bonds, judged by their lengths, form layers, and the shortest contact between those is H–H at 2.26 Å. Between atoms other than H it is C–C at 3.63 Å.", "The magnetic order is undecided, since the lowest states are too close to rank with confidence.", "The band gap is indirect, from Γ to the zone-boundary point k = (0, 0.5, 0.5). Both edges of the gap belong to the minority spin. The least direct gap within one spin lies at Γ. Here k is in the reciprocal axes of the conventional cell."]}, "run_times": {"relaxation_and_ground_state": ["The learned potential PET-MAD, first guess at the structure, which DFT may not use (74 atoms): 36 s on 4 vCPUs (AMD EPYC).", "r²SCAN+rVV10 single point, 11 runs: from 9 s (74 atoms, 12 k-points, light settings) to 29 s (74 atoms, 16 k-points, spin-polarised) on 16 vCPUs (AMD EPYC), summing to 3.4 min.", "r²SCAN+rVV10 relaxation, 4 runs (74 atoms, spin-polarised): from 38 s to 62 s (both of those: 60 k-points, 2 steps) on 16 vCPUs (AMD EPYC), summing to 3.3 min.", "r²SCAN+rVV10 single point with band energies, 2 runs (74 atoms, 60 k-points, spin-polarised): 77 s (bands at 62 k-points) and 85 s (bands at 28 k-points) on 16 vCPUs (AMD EPYC).", "Together these used 2.5 vCPU-hours."]}}